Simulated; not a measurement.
{"formula": "Ba2LaRh9", "space_group": "R-3m", "property": "electric field gradients and quadrupole couplings", "method": {"name": "r²SCAN", "program": "dft", "known_error": "In our tests on 74 crystals, 83 quadrupole couplings of various elements lay typically 10% from the measured ones, and within 25% four times in five, though small ones can be far off."}, "notes": ["The gradients are for atoms at rest. Vzz is the tensor's principal value of largest size. A coupling is the size of eQVzz/h, for the isotope's tabulated quadrupole moment Q (Stone, IAEA, INDC(NDS)-0833, 2021). A site's number counts its element's sites in the structure's order."], "caution": "Some of these results are doubtful; see the notes after them.", "structure": {"cell": {"a": 5.401, "c": 26.91}, "sites": [["Ba", "6c", 0, 0, 0.1414], ["La", "3a", 0, 0, 0], ["Rh", "3b", 0, 0, 0.5], ["Rh", "6c", 0, 0, 0.3315], ["Rh", "18h", 0.1627, 0.8373, 0.4107]], "relaxed_in": "r²SCAN", "starting_structure": "a calculated one from the Alexandria database"}, "values": {"sites": {"Ba": {"Vzz_1e21_V_per_m2": -2.01, "asymmetry": 0.0, "isotope": "137Ba", "quadrupole_coupling_size_MHz": 11.5, "highest_NQR_line_MHz": 5.73}, "La": {"Vzz_1e21_V_per_m2": 11.6, "asymmetry": 0.0, "Vzz_axis": "along c", "isotope": "139La", "quadrupole_coupling_size_MHz": 57.8, "highest_NQR_line_MHz": 12.4}, "Rh1": {"Vzz_1e21_V_per_m2": -4.9, "asymmetry": 0.0}, "Rh2": {"Vzz_1e21_V_per_m2": -1.02, "asymmetry": 0.0}, "Rh3": {"Vzz_1e21_V_per_m2": 2.76, "asymmetry": 0.57}}}, "ground_state": {"method": "r²SCAN", "program": "dft", "energy_above_hull_meV_per_atom": 49, "magnetic_order": "none"}, "notes_on_the_results": {"notes": ["At Ba, Rh1, Rh2 and Rh3, a coarser mesh of k-points may change the gradient by up to a quarter, or by 0.04 × 10²¹ V/m² where it is small."]}, "run_times": {"this_property": ["r²SCAN single point with electric field gradients (12 atoms, 864 k-points): 17 s on 16 vCPUs (Intel Xeon).", "r²SCAN single point with electric field gradients (12 atoms, 500 k-points): 14 s on 4 vCPUs (AMD EPYC).", "Together these used 5.5 vCPU-minutes."]}}